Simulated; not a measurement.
{"formula": "C18H18Cl2N2O2", "space_group": "P-1", "property": "spin–orbit splittings at the band edges", "method": {"name": "r²SCAN with spin–orbit coupling", "program": "dft", "known_error": "In our tests on 11 semiconductors with no atom heavier than tellurium, r²SCAN's split-off energies were typically 5% under the measured ones (in Carrier and Wei, arXiv:cond-mat/0403409), while its gaps are usually too narrow, and its spin splittings have had only one test against measurement (Sakano et al., arXiv:1205.3005)."}, "notes": ["The bands, and so the gap, were made self-consistent with spin–orbit coupling, with no atom moved.", "The crystal has an inversion, which with time reversal keeps every level twofold, so no band's spins are split.", "Coordinates of k are in the reciprocal axes of the conventional cell.", "The remaining notes are on the crystal's structure and ground state.", "In a crystal of molecules, the gap in r²SCAN+rVV10 was typically 35 to 45% narrower than by G₀W₀ in our tests."], "caution": "The crystal's structure or ground state is in some doubt; see the notes after the results.", "values": {"r²SCAN_gap_without_the_coupling_eV": 3.02, "r²SCAN_gap_with_the_coupling_eV": 3.02, "valence_top_at": "zone-boundary point k = (0.5, 0, 0)", "conduction_bottom_at": "zone-boundary point k = (0, 0.5, 0)", "valence_spin_splitting_meV": 0, "valence_spin_splitting_coefficient_α_eV_Å": 0, "conduction_spin_splitting_meV": 0, "conduction_spin_splitting_coefficient_α_eV_Å": 0}, "structure": {"cell": {"a": 4.207, "b": 8.692, "c": 11.758, "alpha": 70.17, "beta": 88.07, "gamma": 83.08}, "sites": [["C", "2i", 0.0214, 0.0171, 0.2266], ["C", "2i", 0.0418, 0.2223, 0.031], ["C", "2i", 0.1454, 0.0666, 0.1107], ["C", "2i", 0.1817, 0.6717, 0.9343], ["C", "2i", 0.2044, 0.8781, 0.7368], ["C", "2i", 0.3047, 0.7214, 0.8181], ["C", "2i", 0.3422, 0.3906, 0.4633], ["C", "2i", 0.3931, 0.5449, 0.3817], ["C", "2i", 0.4512, 0.3471, 0.5821], ["H", "2i", 0.0358, 0.332, 0.358], ["H", "2i", 0.098, 0.8956, 0.2898], ["H", "2i", 0.1062, 0.1886, 0.4927], ["H", "2i", 0.2577, 0.5505, 0.9976], ["H", "2i", 0.3211, -0.0155, 0.0833], ["H", "2i", 0.3059, 0.582, 0.2893], ["H", "2i", 0.412, 0.2277, 0.6465], ["H", "2i", 0.4978, 0.854, 0.6109], ["H", "2i", 0.4816, 0.6389, 0.7912], ["O", "2i", 0.3157, 0.9331, 0.6226], ["N", "2i", 0.2014, 0.2772, 0.4246], ["Cl", "2i", 0.197, 0.2884, 0.8852]], "relaxed_in": "r²SCAN+rVV10", "starting_structure": "a measured one from the Crystallography Open Database"}, "ground_state": {"method": "r²SCAN+rVV10", "program": "dft", "energy_above_hull_meV_per_atom": 232, "magnetic_order": "none"}, "notes_on_the_results": {"notes": ["Without the coupling, neither edge is a threefold level that lies clear of the other bands, so no split-off energy is given.", "The remaining notes are on the crystal's structure and ground state.", "Its volume ends 9% smaller and its cell's a ends 6% shorter than in the measured structure from which it began. The calculation leaves out thermal and zero-point expansion."]}, "run_times": {"this_property": ["r²SCAN single point, 2 runs (42 atoms): 6 s (30 k-points) and 15 s (108 k-points) on 16 vCPUs (AMD EPYC).", "r²SCAN single point with band energies, 2 runs (42 atoms, 30 k-points): 6 s (bands at 14 k-points) and 12 s (bands at 106 k-points) on 16 vCPUs.", "r²SCAN+SOC single point with band energies (42 atoms, 30 k-points, with a search for the band edges over many further k-points): 27 s on 16 vCPUs (AMD EPYC).", "Together these used 18 vCPU-minutes."]}}